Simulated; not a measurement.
{"formula": "Ga(IO3)3", "space_group": "P6_3", "property": "lattice thermal conductivity", "of": {"temperature_K": 600}, "method": {"name": "the phonons' Boltzmann equation with three-phonon, four-phonon and isotope scattering, and wave-like tunnelling between branches, on forces from r²SCAN", "program": "The DFT code, phono3py 4.13 and FourPhonon 1.3, with our own scripts for the force constants", "known_error": "In our test of r²SCAN near 300 K on 7 crystals with such strongly damped phonons, it was typically a factor of 1.4 from the measured value, and mostly too low."}, "notes": ["The conductivity is a mean over directions, for the perfect lattice as it is at 0 K, whether or not that survives to this temperature.", "The force constants were fitted to the forces in 54 randomly displaced supercells, with Born charges found by perturbation theory with r²SCAN.", "The strongest bonds set the cubic forces' share, which says little of a loosely held atom.", "The carriers' medians are weighted by the heat that each mode carries, and that of the free path needn't be the product of the other two. These medians follow whichever modes still carry the heat, so more scattering can raise them.", "Branches are counted from the lowest at each wavevector.", "The phonons' mesh has 225 wavevectors, and a listed mode's share of the heat is that of all its equivalent wavevectors together. The modes nearest Γ also stand for the longer waves that the mesh misses, so their shares, and those of the lowest frequencies, depend on the mesh. The four-phonon rates are sampled at random, so the lifetime and share of a mode that is scattered mostly that way can be far off.", "Tunnelling between branches is in the conductivity, and is left out of the shares of the heat and of the medians.", "An element's sites are numbered in the order in which the structure lists them.", "Wavevectors q are in the reciprocal axes of the conventional cell.", "The values leave out spin–orbit coupling.", "The remaining notes are on the crystal's structure and ground state.", "The gap in r²SCAN is typically 20 to 30% too narrow, by our tests."], "caution": "Some of these results are doubtful; see the notes after them.", "structure": {"cell": {"a": 9.128, "c": 5.308}, "sites": [["Ga", "2b", "1/3", "2/3", 0], ["I", "6c", 0.0226, 0.3364, 0.642], ["O", "6c", 0.0482, 0.2207, 0.8928], ["O", "6c", 0.127, 0.5498, 0.7894], ["O", "6c", 0.1915, 0.7128, 0.2283]], "relaxed_in": "r²SCAN", "starting_structure": "a measured one from the Crystallography Open Database"}, "values": {"conductivity_W_per_m_K": 1.1, "conductivity_by_axis_W_per_m_K": {"a": 1.1, "b": 1.1, "c": 1.0}, "isotopically_pure_conductivity_W_per_m_K": 1.1, "conductivity_in_100_nm_grains_W_per_m_K": 1.0, "conductivity_by_axis_within_one_100_nm_grain_W_per_m_K": {"a": 1.0, "b": 1.0, "c": 0.93}, "frequency_below_which_heat_is_carried_in_100_nm_grains_cm-1": {"50%": 38, "90%": 135}, "percent_of_heat_by_the_lowest_three_branches_in_100_nm_grains": 72, "lattice_thermal_diffusivity_mm2_per_s": 0.43, "isochoric_heat_capacity_MJ_per_m3_K": 2.59, "heat_carriers": {"median_free_path_nm": 9.6, "median_speed_km_per_s": 1.9, "median_lifetime_ps": 4.6, "percent_of_heat_capacity_that_carries_half_the_heat": 0.56}, "frequency_below_which_heat_is_carried_cm-1": {"50%": 35, "90%": 116}, "percent_of_heat_by_frequency_cm-1": {"0 to 25": 31, "25 to 50": 41, "50 to 75": 13, "75 to 100": 5, "100 to 125": 1, "125 to 150": 2, "150 to 175": 1, "175 to 200": 0, "200 to 225": 1, "225 to 250": 1, "over 250": 5}, "percent_of_heat_by_branch": {"1": 29, "2": 23, "3": 25, "4": 3, "5": 4, "6": 2, "7 to 78": 15}, "modes_that_carry_the_most_heat": [{"branch": 3, "at": "q = (1/5, 0, 0)", "equivalent_wavevectors": 6, "frequency_cm-1": 32, "speed_km_per_s": 3.6, "lifetime_ps": 7.6, "percent_of_heat": 8.2}, {"branch": 1, "at": "q = (1/5, 0, 1/9)", "equivalent_wavevectors": 12, "frequency_cm-1": 18, "speed_km_per_s": 2.1, "lifetime_ps": 12, "percent_of_heat": 7.8}, {"branch": 3, "at": "q = (1/5, 0, 1/9)", "equivalent_wavevectors": 12, "frequency_cm-1": 44, "speed_km_per_s": 3.2, "lifetime_ps": 4.5, "percent_of_heat": 6.4}, {"branch": 3, "at": "q = (0, 0, 1/9)", "equivalent_wavevectors": 2, "frequency_cm-1": 24, "speed_km_per_s": 3.3, "lifetime_ps": 21, "percent_of_heat": 5.6}, {"branch": 2, "at": "q = (1/5, 0, 0)", "equivalent_wavevectors": 6, "frequency_cm-1": 22, "speed_km_per_s": 2.3, "lifetime_ps": 12, "percent_of_heat": 5.3}, {"branch": 1, "at": "q = (1/5, 0, 0)", "equivalent_wavevectors": 6, "frequency_cm-1": 18, "speed_km_per_s": 2.1, "lifetime_ps": 12, "percent_of_heat": 4.8}, {"branch": 2, "at": "q = (1/5, 0, 1/9)", "equivalent_wavevectors": 12, "frequency_cm-1": 24, "speed_km_per_s": 1.9, "lifetime_ps": 8.4, "percent_of_heat": 4.2}, {"branch": 1, "at": "q = (1/5, 1/5, 1/9)", "equivalent_wavevectors": 12, "frequency_cm-1": 32, "speed_km_per_s": 2.1, "lifetime_ps": 4.7, "percent_of_heat": 2.3}], "heat_capacity_weighted_anharmonic_linewidth_percent_of_frequency": 5.4, "cubic_forces_at_classical_thermal_displacements_percent_of_harmonic": 22, "four_phonon_percent_of_heat_carrying_phonons_scattering": 18, "tunnelling_percent_of_conductivity": 40}, "ground_state": {"method": "r²SCAN", "program": "dft", "energy_above_hull_meV_per_atom": 0, "magnetic_order": "none"}, "notes_on_the_results": {"notes": ["The conductivity would be 14% higher without four-phonon scattering, and unchanged in the relaxation-time approximation.", "Our own correction for the longest sound waves, which phono3py's mesh samples poorly, gives 11% of the conductivity.", "The grains' walls are taken to scatter every phonon. The conductivity in grains includes 0.45 W/(m K) of tunnelling, which was calculated again with the walls' scattering added to the modes' widths. The values by axis within one grain include tunnelling.", "Tunnelling isn't calculated again for the mean values without four-phonon scattering and with one isotope of each element, but is held at 0.45 W/(m K).", "By the fitted force constants, the lowest optical mode at Γ is 70 cm⁻¹, with 68% of its kinetic energy on I and 30% on O (25% on O1); and the lowest mode of the waves that double the cell, at M, is 33 cm⁻¹, moving the atoms mostly perpendicular to c, with 63% of its kinetic energy on I, 24% on O and 13% on Ga. Under 40 cm⁻¹ the fit can be off by tens of cm⁻¹, and can hide a weak instability. A mode can be low because its atoms are heavy, so these shares needn't show which atom is held most loosely.", "At 600 K its phonons are strongly damped. Heat then also shifts their frequencies, which is left out, and can change the value by a third or more.", "A separate calculation of its harmonic spectrum, by frozen waves, found no imaginary mode at its own wavevectors."]}, "run_times": {"this_property": ["Drawing of randomly displaced supercells: 2 s on 4 vCPUs (AMD EPYC).", "r²SCAN single point, 58 runs: from 10 s (78 atoms, 4 k-points) to 33 s (130 atoms, 4 k-points) on 16 vCPUs, summing to 18 min.", "r²SCAN DFPT permittivity and Born charges with their ground state (26 atoms, 45 k-points, further k-points of its own for the field's response): 22 s on 16 vCPUs (AMD EPYC).", "phono3py and FourPhonon, phonon Boltzmann transport with three-phonon scattering and randomly sampled four-phonon processes, after a fit of force constants to given forces (26 atoms, 225 three-phonon q-points): 3.2 min on 16 vCPUs (AMD EPYC).", "Together these used 5.7 vCPU-hours."]}}